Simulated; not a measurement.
{"formula": "C16H22CuN4O10", "space_group": "P-1", "property": "band gap", "method": {"name": "HSE06, without phonons or spin–orbit coupling", "program": "dft", "known_error": "In our tests on nine magnetic oxides of copper, HSE06's gap was always wider than the measured one, by 1.4 eV on average."}, "notes": ["Excitations within a partly filled d shell can absorb light far below this gap.", "Coordinates of k are in the reciprocal axes of the conventional cell.", "The remaining notes are on the crystal's structure and ground state.", "r²SCAN binds monovalent Cu in oxides too weakly against divalent Cu and the metal, by about 0.1 eV for each Cu atom in our test against measurement. So it makes Cu₂O unstable against CuO and Cu, though the real one is stable.", "r²SCAN+rVV10 can choose the wrong magnetic order, or give one to a crystal that really has none."], "caution": "The crystal's structure or ground state is in some doubt; see the notes after the results.", "structure": {"cell": {"a": 6.793, "b": 7.878, "c": 9.432, "alpha": 96.72, "beta": 108.7, "gamma": 104.4}, "sites": [["N", "2i", 0.2378, 0.1586, 0.6778], ["N", "2i", 0.277, 0.9276, 0.5264], ["H", "2i", 0.0791, 0.6003, 0.9154], ["H", "2i", 0.2051, 0.3566, 0.8216], ["H", "2i", 0.2054, 0.5663, 0.6379], ["H", "2i", 0.2252, 0.0772, 0.7558], ["H", "2i", 0.2362, 0.4557, 0.3881], ["H", "2i", 0.2717, 0.151, 0.3316], ["H", "2i", 0.3107, 0.8701, 0.6191], ["H", "2i", 0.2783, 0.8674, 0.4256], ["H", "2i", 0.3042, 0.4435, 0.1643], ["H", "2i", 0.36, 0.6318, 0.0047], ["H", "2i", 0.4058, 0.2892, 0.1374], ["Cu", "1a", 0, 0, 0], ["C", "2i", 0.214, 0.7585, 0.1395], ["C", "2i", 0.2201, 0.3239, 0.7116], ["C", "2i", 0.2191, 0.4341, 0.6099], ["C", "2i", 0.236, 0.7003, 0.9872], ["C", "2i", 0.2368, 0.3702, 0.4705], ["C", "2i", 0.2574, 0.2025, 0.4379], ["C", "2i", 0.259, 0.0927, 0.5459], ["C", "2i", 0.2765, 0.8388, 0.8939], ["O", "2i", 0.1419, 0.8902, 0.1602], ["O", "2i", 0.1796, 0.9591, 0.8864], ["O", "2i", 0.2645, 0.6705, 0.2399], ["O", "2i", 0.2758, 0.3278, 0.0994], ["O", "2i", 0.3968, 0.8287, 0.8194]], "relaxed_in": "r²SCAN+rVV10", "starting_structure": "a measured one from the Crystallography Open Database"}, "values": {"band_gap_eV": 3.9, "gap_type": "direct", "valence_top_at": "zone-boundary point k = (0.5, 0, 0)", "conduction_bottom_at": "zone-boundary point k = (0.5, 0, 0)", "least_direct_gap_eV": 3.9, "sizes_of_the_largest_moments_within_atomic_spheres_μB": {"Cu": 0.77}}, "ground_state": {"method": "r²SCAN+rVV10", "program": "dft", "energy_above_hull_meV_per_atom": 146, "band_gap_eV": 2.05, "magnetic_order": "ferromagnetic", "kind_of_order_is_decided_in_this_method": false}, "notes_on_the_results": {"notes": ["Both edges belong to the minority spin.", "The conduction bands are as low at the zone-boundary point k = (0.5, 0, −0.5), to within 0.01 eV.", "The remaining notes are on the crystal's structure and ground state.", "The magnetic order is undecided, since the lowest states are too close to rank with confidence."]}, "run_times": {"this_property": ["HSE06 single point with band energies (53 atoms, 18 k-points, bands at 8 k-points, spin-polarised): 67 s on 16 vCPUs (Intel Xeon)."]}}